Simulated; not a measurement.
{"material": "amorphous Fe₇₂B₁₆Cr₆Si₆", "nominal_atomic_percent": {"B": 16.0, "Cr": 6.0, "Fe": 72.0, "Si": 6.0}, "how_its_cells_were_made": "The learned potential PET-OMat-S 1.0 cooled 4 melts of about 100 atoms (starting temperature 2300 to 2500 K) at 63 to 69 K/ps, with its pressure corrected to DFT's, to 45% of their starting temperature, and then to 300 K in a few ps. VASP, in r²SCAN at one k-point, with collinear spin from a ferromagnetic start, then relaxed each glass's atoms and volume at 0 K. So fast a quench leaves more disorder than a real glass has, and the composition may really crystallise or unmix.", "cell": "Number 1 of 4. One cell's values scatter about the glass's.", "atoms_in_the_cell": {"B": 16, "Cr": 6, "Fe": 72, "Si": 6}, "structure": {"method": "A learned potential's quench, relaxed in r²SCAN by VASP.", "cubic_cell_side_angstrom": 10.277, "positions_angstrom": {"B": [[5.37, 0.78, 7.6], [3.56, 5.49, 6.89], [3.09, 5.58, 9.85], [3.21, 0.12, 2.86], [9.39, 1.89, 2.05], [3.36, 0.16, 9.94], [8.47, 8.69, 7.37], [9.42, 7.1, 10.02], [2.19, 0.53, 6.98], [0.05, 9.42, 5.09], [4.82, 3.68, 1.52], [7.58, 0.8, 9.83], [5.16, 1.3, 4.74], [1.18, 7.99, 2.37], [3.97, 6.31, 2.81], [6.73, 3.85, 6.8]], "Cr": [[10.08, 10.08, 7.08], [3.64, 1.82, 1.35], [4.11, 8.21, 9.94], [1.47, 6.02, 6.27], [9.31, 8.85, 1.53], [6.54, 1.88, 6.23]], "Fe": [[0.21, 7.82, 8.23], [7.6, 6.55, 4.19], [5.77, 2.53, 2.99], [1.49, 10.04, 8.9], [1.26, 1.73, 2.43], [3.77, 9.64, 7.79], [5.77, 5.16, 3.24], [9.8, 5.4, 4.23], [9.4, 0.36, 3.48], [8.63, 3.32, 7.69], [6.92, 9.0, 0.45], [7.45, 3.82, 4.76], [2.45, 7.03, 8.39], [5.97, 2.08, 0.64], [7.48, 0.24, 7.74], [9.97, 5.48, 8.04], [8.15, 5.42, 6.42], [7.7, 6.85, 1.78], [3.26, 8.27, 3.07], [0.06, 3.83, 1.7], [5.49, 0.23, 9.56], [6.48, 2.41, 8.65], [0.1, 3.82, 6.01], [3.54, 4.09, 3.05], [10.21, 0.63, 0.69], [4.7, 3.73, 7.38], [8.05, 6.97, 8.43], [1.12, 2.23, 7.54], [10.11, 6.39, 1.75], [7.22, 1.07, 4.11], [5.47, 7.65, 2.02], [3.87, 1.62, 6.33], [2.58, 6.95, 1.15], [3.61, 5.81, 4.77], [1.7, 8.8, 6.59], [5.26, 10.05, 3.44], [3.66, 1.7, 8.63], [9.57, 8.01, 3.67], [1.77, 1.88, 10.06], [8.71, 5.15, 10.25], [1.48, 7.7, 4.59], [5.59, 9.77, 5.93], [8.39, 2.72, 0.36], [8.15, 9.48, 5.39], [3.96, 7.61, 6.43], [2.32, 4.06, 0.91], [1.15, 1.26, 5.21], [6.06, 8.48, 8.28], [9.44, 1.39, 8.85], [3.27, 1.86, 3.93], [4.35, 3.71, 9.73], [0.96, 5.75, 10.03], [0.81, 8.25, 0.17], [6.59, 4.4, 0.79], [4.61, 9.88, 1.34], [9.02, 1.64, 5.92], [7.62, 0.73, 1.72], [2.64, 3.7, 5.89], [4.67, 6.01, 8.52], [5.29, 7.69, 4.38], [6.89, 7.62, 6.29], [9.46, 2.8, 3.86], [4.58, 5.66, 0.94], [2.15, 9.81, 1.18], [9.58, 7.46, 6.01], [6.85, 4.87, 8.6], [1.3, 9.81, 3.44], [3.32, 9.86, 5.06], [8.92, 9.29, 9.36], [1.76, 5.88, 3.08], [2.32, 4.33, 8.33], [5.68, 5.59, 6.0]], "Si": [[6.35, 6.73, 10.12], [7.32, 8.91, 3.1], [8.18, 4.59, 2.52], [4.91, 3.48, 4.97], [1.37, 3.62, 3.9], [0.17, 3.56, 9.46]]}}, "density": {"method": "The volume that VASP's r²SCAN gave after the learned potential's quench.", "known_error": "Against 31 measured amorphous metals it was 3% high on average, and its root-mean-square error in a change was 9%.", "g_per_cm3": 7.15}}